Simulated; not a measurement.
{"formula": "Li4MnCr3(PO4)4", "space_group": "Pm", "property": "effective masses", "method": {"name": "r²SCAN+U without spin–orbit coupling or phonons, as the bare bands' conductivity masses, averaged over each edge's carriers at 300 K", "program": "The DFT code and BoltzTraP2 26.3.1"}, "notes": ["A carrier's mass is the harmonic mean over directions.", "The distance to the next band is the least at one k-point, among the states within 0.1 eV of the edge.", "A density-of-states mass is that of one band with both spins which would hold as many carriers.", "The moments are held in their order, which a real crystal may have lost at 300 K. Another order, even of nearly the same energy, can halve or double a heavy mass.", "Values are capped at 50 mₑ. A heavier mass is only rough, and the interpolation's noise can make it far too light.", "These masses can depend strongly on the U, and with the same U two codes differed by a quarter in one of our tests. Real carriers in such a crystal may hop as small polarons, which are left out.", "Coordinates of k are in the reciprocal axes of the conventional cell.", "The remaining notes are on the crystal's structure and ground state.", "In our tests on oxides, the gap in r²SCAN with a U missed measured ones by 0.5 eV on average, and was about as often too wide as too narrow.", "r²SCAN+U can choose the wrong magnetic order, or give one to a crystal that really has none."], "caution": "Some of these results are doubtful; see the notes after them.", "values": {"electron_mass_mₑ": 2.8, "electron_masses_by_direction_mₑ": {"along b": 1.1, "at 3° from the normal to the ab plane": 7.4, "at 3° from a": 49}, "electron_density_of_states_mass_mₑ": 3.9, "effective_density_of_conduction_states_at_300_K_per_cm3": 1.9e+20, "conduction_bottom_at": "zone-boundary point k = (0.5, 0, 0)", "distance_to_the_next_conduction_band_of_its_spin_eV": 0.33, "distance_to_the_conduction_bottom_of_the_other_spin_eV": 0.27, "hole_mass_mₑ": 3.4, "hole_masses_by_direction_mₑ": {"along b": 1.2, "along a": 29, "along c": "over 50"}, "hole_density_of_states_mass_mₑ": 5.7, "effective_density_of_valence_states_at_300_K_per_cm3": 3.4e+20, "valence_top_at": "zone-boundary point k = (0, 0, 0.5)", "distance_to_the_next_valence_band_of_its_spin_eV": 0.17, "distance_to_the_valence_top_of_the_other_spin_eV": 0.02}, "structure": {"cell": {"a": 4.716, "b": 6.249, "c": 10.14, "beta": 90.75}, "sites": [["Li", "2c", 0, 0.2467, 0], ["Li", "2c", 0.49, 0.2472, 0.5077], ["Mn", "1a", 0.4593, 0, 0.2205], ["Cr", "1a", 0.0524, 0, 0.7177], ["Cr", "1b", 0.5529, 0.5, 0.789], ["Cr", "1b", 0.9365, 0.5, 0.2886], ["P", "1a", 0.5869, 0, 0.9067], ["P", "1a", 0.9108, 0, 0.4135], ["P", "1b", 0.0754, 0.5, 0.5974], ["P", "1b", 0.4073, 0.5, 0.0961], ["O", "1a", 0.2344, 0, 0.4112], ["O", "1a", 0.2606, 0, 0.901], ["O", "1a", 0.7081, 0, 0.0488], ["O", "1a", 0.795, 0, 0.5558], ["O", "1b", 0.1812, 0.5, 0.4532], ["O", "1b", 0.3025, 0.5, 0.9507], ["O", "1b", 0.7327, 0.5, 0.1063], ["O", "1b", 0.7498, 0.5, 0.6048], ["O", "2c", 0.2102, 0.3022, 0.6641], ["O", "2c", 0.2743, 0.3005, 0.1613], ["O", "2c", 0.7144, 0.1981, 0.8383], ["O", "2c", 0.7758, 0.1958, 0.3429]], "relaxed_in": "r²SCAN+U (U = 1.7 eV on Mn and 1 eV on Cr)", "starting_structure": "a calculated one from the Materials Project"}, "ground_state": {"method": "r²SCAN+U", "program": "dft", "energy_above_hull_meV_per_atom": 35, "magnetic_order": "ferrimagnetic", "kind_of_order_is_decided_in_this_method": false}, "notes_on_the_results": {"notes": ["Holes, whose edge lies at the zone-boundary point k = (0, 0, 0.5): 1.17 mₑ along b, 29.4 along a and 15000 along c, with a harmonic mean of 3.39. Their density-of-states mass, that of one band with both spins which would hold as many carriers as all their valleys do, is 5.73 mₑ. At the edge's own wavevector, the next band of its spin lies 0.18 eV lower. Among the states within 0.1 eV of the edge, that vertical distance falls to about 0.17 eV. The other spin's edge lies about 0.02 eV lower.", "HSE06 puts the conduction bottom at Γ, so the electrons' masses may differ from these.", "HSE06 puts the valence top at Γ, so the holes' masses may differ from these.", "The gap of these bands, 1.69 eV, is well under HSE06's, 3.49, but HSE06 can overstate the gaps of such compounds, so either may be the nearer.", "The remaining notes are on the crystal's structure and ground state.", "The magnetic order is undecided, since the lowest states are too close to rank with confidence.", "The gap depends on the order: in r²SCAN+U and on the same k-points, another state, with opposed spins and no net moment, has a gap that is 0.14 eV wider."], "on_the_method": {"known_error": "We have no test on magnets or on bands as narrow as its holes', whose masses depend strongly on the functional and the U, and whose real carriers often hop as small polarons."}}, "run_times": {"this_property": ["r²SCAN+U single point with band energies, 5 runs (28 atoms, 120 k-points, spin-polarised): from 39 s (bands at 57 k-points) to 1.9 min (bands at 320 k-points) on 16 vCPUs, summing to 6.4 min.", "BoltzTraP2, band interpolation and Boltzmann transport (28 atoms, 6 bands, 569 irreducible k-points): 4 s on 4 vCPUs (Intel Xeon).", "Together these used 1.7 vCPU-hours."]}}